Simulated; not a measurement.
{"formula": "C7H2NBr2Cl", "space_group": "P2_1/m", "property": "lattice thermal conductivity", "of": {"temperature_K": 600}, "method": {"name": "the phonons' Boltzmann equation with three-phonon, four-phonon and isotope scattering, and wave-like tunnelling between branches, on forces from r²SCAN+rVV10", "program": "The DFT code, phono3py 4.13 and FourPhonon 1.3, with our own scripts for the force constants", "known_error": "In our tests near 300 K, some in PBEsol, crystals that were too anharmonic for this method or had imaginary modes came out at 0.3 to 4 times the measured value."}, "notes": ["Wavevectors q are in the reciprocal axes of the conventional cell.", "The remaining notes are on the crystal's structure and ground state.", "In a crystal of molecules, the gap in r²SCAN+rVV10 was typically 35 to 45% narrower than by G₀W₀ in our tests."], "caution": "Some of these results are doubtful; see the notes after them.", "structure": {"cell": {"a": 4.717, "b": 10.022, "c": 8.5, "beta": 93.31}, "sites": [["C", "2e", 0.1129, 0.25, 0.3016], ["C", "2e", 0.3358, 0.25, 0.4206], ["C", "2e", 0.6726, 0.25, 0.0703], ["C", "4f", 0.0015, 0.1296, 0.24], ["C", "4f", 0.2186, 0.6286, 0.8749], ["H", "4f", 0.3016, 0.535, 0.921], ["N", "2e", 0.5181, 0.25, 0.5177], ["Br", "4f", 0.1633, 0.533, 0.3101], ["Cl", "2e", 0.3977, 0.25, 0.9274]], "relaxed_in": "r²SCAN+rVV10", "starting_structure": "a measured one from the Crystallography Open Database"}, "values": {"conductivity_W_per_m_K": null}, "ground_state": {"method": "r²SCAN+rVV10", "program": "dft", "energy_above_hull_meV_per_atom": 309, "magnetic_order": "none"}, "notes_on_the_results": {"notes": ["The conductivity isn't settled, since the calculation gives its phonons a mean width of 21.3% of their frequencies, counting none as over 100%, which is too wide for the method, whose limit is 8%. That width may be the method's error, since the crystal has stiff bonds, with phonons up to 3211 cm⁻¹, and where such bonds swing, as in a molecular ion, this method can overstate four-phonon scattering. Without four-phonon scattering, whose calculated rates are unsure once they are so high, the mean width would be 2.7%. The fitted force constants give no imaginary phonon.", "Much of the heat would pass by tunnelling between modes, which this method overestimates in a crystal of weakly bound layers, chains or molecules. The solution itself came to 1.07 W/(m K), as a mean over directions. That and the figures below may be far off, and count as no values. In our tests, crystals that were too anharmonic mostly came out at 0.4 to 0.9 times their measured conductivities, but CuI at 4 times. The force constants were fitted to the forces in 70 randomly displaced supercells, with Born charges found by perturbation theory with r²SCAN.", "By direction, the solution came to 0.92 W/(m K) along a, 1.35 along b and 0.86 along c, and its principal values are 0.21, 1.35 and 1.66. The lowest lies 42° from c. The lowest isn't settled, since much of it is tunnelling between modes, which this method overestimates across weakly bound layers or chains. The middle principal value, 1.35, may be too high, since 85% of it is tunnelling between modes, which this method overestimates across weakly bound chains or molecules.", "The heat capacity is 1.99 MJ/(m³ K). In displacements as large as classical thermal motion's, the cubic forces are 19% of the harmonic ones. The strongest bonds set that figure, which says little of a loosely held atom. Over all the modes, most of which carry little heat, the phonons' widths are on average 21.3% of their frequencies, and would be 2.7% without four-phonon scattering. Four-phonon collisions make 32% of the scattering of those that carry the heat.", "Half of the heat is carried by phonons below 27 cm⁻¹, and nine tenths below 58, in a spectrum that reaches 3211 and whose widest gap runs from 2291 to 3209. Half is carried by free paths of over 3.9 nm, in modes that hold 0.78% of the heat capacity. Half is carried by phonons that are faster than 1.8 km/s, and half by those that live longer than 2.3 ps. These medians follow whichever modes still carry the heat, so more scattering can raise them.", "By frequency, 29% of the heat is carried below 20 cm⁻¹, and from there, in steps of 10 cm⁻¹, the shares are 28, 22, 7, 7, 3 and 1%, with 5% above 80. By branch, counted from the lowest at each wavevector, the first 6 carry 28, 29, 19, 5, 3 and 2%, and the other 72 together 13%.", "These are the 8 modes with the largest shares of the heat on this mesh of 225 wavevectors, each with its number of equivalent wavevectors, its frequency, speed and lifetime, and their joint share: branch 3 at q = (1/9, 0, 0), ×2, 21 cm⁻¹, 3.1 km/s, 4.5 ps, 3.7%; branch 3 at q = (0, 0, 1/5), ×2, 21 cm⁻¹, 2.9 km/s, 4.2 ps, 3.0%; branch 2 at q = (1/9, 1/5, 0), ×4, 16 cm⁻¹, 2.1 km/s, 4.4 ps, 2.7%; branch 1 at q = (1/9, 1/5, −1/5), ×4, 18 cm⁻¹, 2.4 km/s, 3.7 ps, 2.6%; branch 2 at q = (0, 1/5, 0), ×2, 17 cm⁻¹, 2.4 km/s, 6.5 ps, 2.5%; branch 1 at q = (0, 0, 1/5), ×2, 15 cm⁻¹, 2.2 km/s, 5.8 ps, 2.5%; branch 2 at q = (1/9, 0, 0), ×2, 16 cm⁻¹, 2.3 km/s, 5.7 ps, 2.4%; branch 3 at q = (0, 1/5, 0), ×2, 19 cm⁻¹, 2.6 km/s, 5.1 ps, 2.3%. The modes nearest Γ also stand for the longer waves that the mesh misses, so their shares, and those of the lowest frequencies, depend on the mesh. The four-phonon rates are sampled at random, so the lifetime and share of a mode that is scattered mostly that way can be far off.", "It would be 17% higher without four-phonon scattering, the same with one isotope of each element, and the same by relaxation times, which treat every collision as resisting the flow. Tunnelling between modes gives 80% of it, or 0.85 W/(m K), which is left out of the shares of the heat above. Our own correction for the longest sound waves, which phono3py's mesh samples poorly, gives 3% of the conductivity. In grains of 100 nm, whose walls scatter every phonon, it is 1.06 W/(m K), or 99% as much. That includes 0.85 W/(m K) of tunnelling, which was calculated again with the walls' scattering added to the modes' widths. Of the heat in those grains, tunnelling aside, half is carried below 28 cm⁻¹ and nine tenths below 58, and the lowest three branches carry 75%. Tunnelling isn't calculated again for the mean values without four-phonon scattering and with one isotope of each element, but is held at 0.85 W/(m K).", "By the fitted force constants, the lowest optical mode at Γ is 36 cm⁻¹, with 93% of its kinetic energy on Br; and the lowest mode of the waves that double the cell, at q = (0, 1/2, 0), is 18 cm⁻¹, with 61% of its kinetic energy on Br and 24% on C. Under 40 cm⁻¹ the fit can be off by tens of cm⁻¹, and can hide a weak instability. A mode can be low because its atoms are heavy, so these shares needn't show which atom is held most loosely.", "At 600 K its phonons are strongly damped. Heat then also shifts their frequencies, which is left out, and can change the value by a third or more. The widths and the four-phonon share may be too high, and the conductivity too low, since the crystal has stiff bonds, with phonons up to 3211 cm⁻¹, and where such bonds swing, as in a molecular ion, this method can overstate four-phonon scattering. Hydrogen's zero-point motion is large, and its effect on the force constants is left out. In our test, r²SCAN gave LiH 1.5 times its measured conductivity, and NaH 3 times a pressed pellet's.", "A separate calculation of its harmonic spectrum, by frozen waves, found no imaginary mode at its own wavevectors."]}, "run_times": {"this_property": ["Drawing of randomly displaced supercells: 5 s on 4 vCPUs (Intel Xeon).", "r²SCAN+rVV10 single point, 74 runs: from 6 s (78 atoms, 4 k-points) to 30 s (130 atoms, 6 k-points) on 16 vCPUs, summing to 15 min.", "r²SCAN DFPT permittivity and Born charges with their ground state (26 atoms, 36 k-points, further k-points of its own for the field's response): 29 s on 16 vCPUs (Intel Xeon).", "phono3py and FourPhonon, phonon Boltzmann transport with three-phonon scattering and randomly sampled four-phonon processes, after a fit of force constants to given forces (26 atoms, 225 three-phonon q-points): 6.4 min on 16 vCPUs (Intel Xeon).", "Together these used 5.7 vCPU-hours."]}}